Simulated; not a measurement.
{"formula": "Ag2CdCl4", "space_group": "I-42m", "property": "Bader charges", "method": {"name": "r²SCAN+rVV10, with Bader's analysis of the density", "program": "our DFT code", "known_error": "In our tests on over 100 crystals, our DFT code's and VASP's mean charges of an element differed by 0.01 e in the median, and by about 0.3 e at most, in perchlorates, where our DFT code's match a calculation with all the electrons."}, "notes": ["A Bader charge is not an oxidation state: in a salt it's usually smaller, and in an alloy it also counts how the atoms share the space.", "Our own script averages the atoms' charges, and gives any maximum of the density on a bond between two like atoms of a non-metal or metalloid to those atoms.", "The remaining notes are on the crystal's structure and ground state.", "r²SCAN+rVV10 puts Cu's and Ag's filled d levels too high, so such a compound's gap is typically 1 to 2 eV too narrow, and can close."], "structure": {"cell": {"a": 5.414, "c": 12.485}, "sites": [["Ag", "4d", 0, 0.5, 0.25], ["Cd", "2a", 0, 0, 0], ["Cl", "8i", 0.2675, 0.2675, 0.1124]], "relaxed_in": "r²SCAN+rVV10", "starting_structure": "a calculated one, made by putting other elements into a structure from the Materials Project or the Crystallography Open Database and relaxing it with the learned potential PET-OMat"}, "values": {"mean_charges_e": {"Ag": 0.57, "Cd": 1.17, "Cl": -0.58}, "mean_basin_volumes_Å3": {"Ag": 23.1, "Cd": 19.7, "Cl": 29.2}}, "ground_state": {"method": "r²SCAN+rVV10", "program": "our DFT code", "energy_above_hull_meV_per_atom": 101, "magnetic_order": "none"}, "run_times": {"this_property": ["Our DFT code, r²SCAN+rVV10 single point with Bader charges (7 atoms, 200 k-points): 21 s on 4 vCPUs (Intel Xeon)."]}}